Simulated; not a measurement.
{"series": "Knocking atoms off bare Ru(0001), then modified (added Cl: 9 in the cell, or 11.9 per nm²), along the normal", "what_changes": "the kicked atoms", "about": "These values are gathered from the members' own records, and the series may have further members that aren't given here. A pair of members is compared in the methods that have both. The methods disagree on it if two put it in opposite orders, each by more than any stated margin, and it's otherwise too close to tell if one is within that margin. Signs are counted likewise. A percentage is null where the mean size is within the margin. Agreement between methods doesn't show that they're right.", "quantities": [{"quantity": "the least kick that takes it off, in eV", "methods_and_checks": ["Molecular dynamics in r²SCAN in VASP, on few k-points, with each threshold found to within 3%. Where surfaces are compared, each has one site, chosen for its few bonds to the host, and beside a foreign atom if any is. It needn't be the easiest site. A group's atoms all get the same velocity, and the threshold for a recoil of just one of them could be quite different. A sample was searched again in other functionals. Three thresholds in r²SCAN were checked against electron-beam damage. A threshold's largest part is the energy to free an atom, which was checked by 24 elements' cohesive energies, without zero-point or spin–orbit terms. In r²SCAN those are a mean of 0.36 eV (6%) off, and the differences between elements 0.51 eV (25%), of which 94% have the right sign. The three thresholds meet the marks that were set beforehand, but those differences miss theirs, of 20%, so a comparison between elemental solids is rough."], "members": [{"member": "Cl from atom 38, with 1 bond to Ru", "r²SCAN": 2.85}, {"member": "RuCl from atom 33, with 9 bonds to Ru", "note": "RuCl₂ leaves.", "r²SCAN": 6.51}]}, {"quantity": "the frozen removal energy, in eV", "methods_and_checks": ["In VASP, on few k-points. The energy to take the kicked atoms far away with every atom frozen, theirs and the slab's, as single points on the r²SCAN structure. The slab and the free atoms are each neutral, and each the lowest that a few starting spins led to. The other methods start from r²SCAN's electronic states, and only rVV10 has long-range dispersion. Nothing relaxes, so it's more than a desorption energy. It can't be measured."], "members": [{"member": "Cl from atom 38, with 1 bond to Ru", "r²SCAN": 2.85, "r²SCAN+rVV10": 3.11, "PBEsol": 3.25, "RPBE": 2.27}, {"member": "RuCl from atom 33, with 9 bonds to Ru", "r²SCAN": 6.49, "r²SCAN+rVV10": 7.19, "PBEsol": 8.15, "RPBE": 5.38}], "agreement": {"margin": 0.1, "all methods": {"on_each_member's_sign": {"agree": 2, "disagree": 0}, "on_each_pair's_order": {"agree": 1, "disagree": 0}}, "r²SCAN+rVV10 against r²SCAN": {"on_each_member's_sign": {"agree": 2, "disagree": 0}, "on_each_pair's_order": {"agree": 1, "disagree": 0}, "mean_difference": 0.48, "mean_absolute_difference_as_percent_of_the_mean_size": 10.3, "mean_absolute_difference_in_changes_between_members_as_percent_of_their_mean_size": 12.1}, "PBEsol against r²SCAN": {"on_each_member's_sign": {"agree": 2, "disagree": 0}, "on_each_pair's_order": {"agree": 1, "disagree": 0}, "mean_difference": 1.03, "mean_absolute_difference_as_percent_of_the_mean_size": 22.1, "mean_absolute_difference_in_changes_between_members_as_percent_of_their_mean_size": 34.6}, "RPBE against r²SCAN": {"on_each_member's_sign": {"agree": 2, "disagree": 0}, "on_each_pair's_order": {"agree": 1, "disagree": 0}, "mean_difference": -0.845, "mean_absolute_difference_as_percent_of_the_mean_size": 18.1, "mean_absolute_difference_in_changes_between_members_as_percent_of_their_mean_size": 14.6}}}]}